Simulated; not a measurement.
{"formula": "Ca5Mg4In4", "space_group": "I4/m", "property": "relaxed structure and formation energy", "method": {"name": "r²SCAN", "program": "dft", "known_error": "On alloys and other crystals with few anions or none in our tests, it missed measured formation enthalpies by 0.05 eV per atom and volumes by 1.5% on average. Its competing phases and elements may have used any of our builds. Put on one zero, their energies agreed within 0.13 meV per atom in nine of ten, but about one magnetic run in fifty ended in another state."}, "notes": ["A learned potential took the relaxation's first steps, and DFT finished it. No distortion of lower symmetry was looked for, except any that an order of spins or orbitals brings, so the crystal may be unstable against one.", "The hull is built from a list of measured and predicted phases of these elements, in the same method. Most of those were relaxed by a learned potential and then loosely by DFT, which in a few left the potential's cell as it was.", "The states at the Fermi level are averaged over about 0.1 eV.", "A label such as Ca1 counts that element's sites, in the structure's order.", "The formation energy is relative to fcc Ca, hcp Mg and tetragonal In.", "Our list of phases has no other structure of this formula, so none was compared."], "caution": "Some of these results are doubtful; see the notes after them.", "structure": {"cell": {"a": 12.668, "c": 4.652}, "sites": [["Ca", "2a", 0, 0, 0], ["Ca", "8h", 0.2956, 0.367, 0], ["Mg", "8h", 0.1048, 0.575, 0], ["In", "8h", 0.0565, 0.2535, 0]], "relaxed_in": "r²SCAN", "before_relaxation": {"source": "a calculated one from the Alexandria database", "space_group": "I4/m", "cell": {"a": 12.661, "c": 4.701}, "sites": [["Ca", "2a", 0, 0, 0], ["Ca", "8h", 0.2958, 0.3668, 0], ["Mg", "8h", 0.1051, 0.5743, 0], ["In", "8h", 0.0559, 0.2518, 0]]}}, "values": {"formation_energy_eV_per_atom": -0.375, "energy_above_hull_meV_per_atom": 34, "cohesive_energy_eV_per_atom": 2.44, "band_gap_eV": 0.0, "states_at_fermi_level_per_eV_per_atom": 0.57, "unenhanced_sommerfeld_coefficient_mJ_per_K2_per_mol_of_atoms": 1.34, "density_g_per_cm3": 3.37, "volume_Å3_per_atom": 28.71, "magnetic_order": "ferromagnetic", "kind_of_order_is_decided_in_this_method": true, "net_moment_μB_per_formula_unit": 0.26, "dimensions_of_bonding": 3, "is_polar": false, "nearest_neighbours_Å": {"Mg–In": 2.95, "Ca–In": 3.29}, "neighbours": {"Ca1": "4 In at 3.29 Å and 8 Ca at 3.87 Å [distorted cuboctahedron]", "Ca2": "5 In (3 at 3.35 and 2 at 3.40 Å), 4 Mg (1 at 3.58, 2 at 3.65 and 1 at 3.70 Å) and 4 Ca (2 at 3.87 and 2 at 3.94 Å)", "Mg": "3 In (2 at 2.95 and 1 at 2.98 Å), 5 Mg (1 at 3.27 and 4 at 3.28 Å) and 4 Ca (1 at 3.58, 2 at 3.65 and 1 at 3.70 Å)", "In": "3 Mg (2 at 2.95 and 1 at 2.98 Å) and 6 Ca (1 at 3.29, 3 at 3.35 and 2 at 3.40 Å)"}, "lowest_mixture_of_other_formulas": [{"formula": "Ca2Mg3In", "space_group": "P6_3/mmc", "share_of_atoms": 0.462, "formation_energy_eV_per_atom": -0.287, "structure_is_from": "our own calculations"}, {"formula": "CaIn", "space_group": "I4/mmm", "share_of_atoms": 0.308, "formation_energy_eV_per_atom": -0.586, "structure_is_from": "the Materials Project"}, {"formula": "CaMgIn", "space_group": "P-62m", "share_of_atoms": 0.231, "formation_energy_eV_per_atom": -0.419, "structure_is_from": "OQMD"}], "energy_above_that_mixture_meV_per_atom": 34}, "notes_on_the_results": {"notes": ["DFT often gives a metal weak moments that the real one lacks, so this one's may not be real."]}, "run_times": {"relaxation_and_ground_state": ["The learned potential PET-MAD, first guess at the structure, which DFT may not use (13 atoms): 10 s on 4 vCPUs (AMD EPYC).", "r²SCAN single point, 6 runs (13 atoms): from 10 s (81 k-points, light settings) to 30 s (81 k-points, spin-polarised, light settings) on 4 vCPUs (AMD EPYC), summing to 2.1 min.", "r²SCAN single point, 6 runs: from 10 s (13 atoms, 324 k-points) to 28 s (13 atoms, 324 k-points, spin-polarised) on 16 vCPUs (AMD EPYC), summing to 98 s.", "r²SCAN relaxation, 3 runs (13 atoms): from 19 s (324 k-points, 4 steps) to 43 s (324 k-points, spin-polarised, 4 steps) on 16 vCPUs (AMD EPYC), summing to 95 s.", "r²SCAN single point with band energies (13 atoms, 324 k-points, bands at 101 k-points, spin-polarised): 40 s on 16 vCPUs (AMD EPYC).", "Together these used 71 vCPU-minutes."]}}